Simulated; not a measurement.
{"formula": "Cu2(OH)3Cl", "space_group": "P2_1/m", "property": "magnetic ground state among collinear orders", "method": {"name": "r²SCAN+U+rVV10 (U = 3 eV on Cu)", "program": "dft", "known_error": "It can choose the wrong order, or give one to a crystal that really has none, and on three antiferromagnets of divalent Cu in our tests, r²SCAN with a U made the strongest coupling 1.3 to 1.9 times the measured one. Its competing phases and elements may have used one too. Put on one zero, their energies agreed within 0.13 meV per atom in nine of ten, but about one magnetic run in fifty ended in another state."}, "notes": ["The moments are spins alone, and a site's is that within a sphere whose radius is about 0.4 of its atom's shortest bond.", "A label such as Cu1 counts that element's sites, in the structure's order.", "A real form can lie above another if it is made at high pressure or temperature. DFT can also misrank two forms, as r²SCAN puts rutile above anatase, and hcp Co above bcc.", "In our tests on ten oxides and oxychlorides of divalent Cu, the gap in r²SCAN with a U missed measured ones by 0.4 eV on average, and was from 1.0 too narrow to 0.4 too wide."], "caution": "Some of these results are doubtful; see the notes after them.", "structure": {"cell": {"a": 5.593, "b": 6.075, "c": 5.657, "beta": 93.17}, "sites": [["Cu", "2a", 0, 0, 0], ["Cu", "2e", 0.4996, 0.25, 0.9889], ["O", "2e", 0.1272, 0.25, 0.1731], ["O", "4f", 0.317, 0.5067, 0.854], ["H", "2e", 0.0745, 0.25, 0.3337], ["H", "4f", 0.3008, 0.5306, 0.6833], ["Cl", "2e", 0.7952, 0.25, 0.6298]], "relaxed_in": "r²SCAN+U+rVV10 (U = 3 eV on Cu)", "starting_structure": "a measured one from the Crystallography Open Database"}, "values": {"magnetic_order": "antiferromagnetic", "kind_of_order_is_decided_in_this_method": true, "net_moment_μB_per_formula_unit": 0.0, "site_moments_μB": {"Cu1": [0.72, -0.72], "Cu2": [0.74, -0.74], "O1": [0.06, -0.06], "O2": [0.03, -0.03]}, "list_of_orders": [{"order": "the ground state's order (spins opposed in none of the Cu1–Cu1 pairs at 3.03 Å, all of the Cu2–Cu2 pairs at 3.03 Å, all of the Cu1–Cu1 pairs at 5.60 Å, all at 5.66 Å and none of the Cu1–Cu2 pairs at 6.30 Å)", "energy_meV_per_magnetic_atom": -3.3}, {"order": "spins opposed in none of the Cu1–Cu1 pairs at 3.03 Å, all of the Cu2–Cu2 pairs at 3.03 Å, all of the Cu1–Cu1 pairs at 5.60 Å, none at 5.66 Å and all of the Cu1–Cu2 pairs at 6.30 Å", "energy_meV_per_magnetic_atom": -3.2}, {"order": "spins opposed in none of the Cu1–Cu1 pairs at 3.03 Å, all of the Cu2–Cu2 pairs at 3.03 Å, none of the Cu1–Cu1 pairs at 5.60 Å, none at 5.66 Å and half of the Cu1–Cu2 pairs at 6.30 Å", "energy_meV_per_magnetic_atom": -2.2}, {"order": "spins opposed in all of the Cu1–Cu1 pairs at 3.03 Å, all of the Cu2–Cu2 pairs at 3.03 Å, none of the Cu1–Cu1 pairs at 5.60 Å, all at 5.66 Å and half of the Cu1–Cu2 pairs at 6.30 Å", "energy_meV_per_magnetic_atom": -0.1}, {"order": "parallel spins", "energy_meV_per_magnetic_atom": 0}]}, "ground_state": {"method": "r²SCAN+U+rVV10", "program": "dft", "energy_above_hull_meV_per_atom": 6}, "notes_on_the_results": {"notes": ["By their coarse meshes of k-points, the list's energies can be several meV off.", "The crystal lies 6 meV per atom above another structure of this formula, a measured one (COD 9007718) in space group Pnma.", "Spins are opposed in all of the Cu2–Cu2 pairs at 3.04 Å and in half of the Cu1–Cu2 pairs at 3.18 Å.", "This is the lowest state found from 15 collinear starts. The list's distances and energies, per Cu, are from rougher runs with fewer k-points, on the structure relaxed from parallel spins. With the two compared states relaxed and with the full k-points, this state lies 3.6 meV per Cu below parallel spins. The list leaves out further states, from −1.5 up.", "The electrons with a U may settle in several states, and this is the lowest that a search found in this cell."]}}